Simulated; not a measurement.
{"formula": "Y2MnPt3Ga4", "space_group": "P-4m2", "property": "plasma frequency and Fermi velocity", "method": {"name": "r²SCAN", "program": "The DFT code and BoltzTraP2 26.3.1", "known_error": "In our tests on 28 metals, its plasma frequencies missed the measured ones by 13% in the median and were mostly too high, most of all in the magnets Fe and FeSn, at 1.7 and 2.6 times the measured."}, "notes": ["BoltzTraP2 interpolated the bands from 1776 irreducible k-points. The sums over the Fermi surface are at 300 K, without spin–orbit coupling, averaged over magnetic domains. The plasma frequency is Drude's, unscreened. All electrons are taken to have one mean free path λ, which isn't calculated. Correlations that make electrons heavier are left out.", "These are the figures of the magnetic order that is given, and can change much with that order.", "The remaining notes are on the crystal's structure and ground state.", "r²SCAN can give a metal moments that are too large, or that the real one lacks, and can choose the wrong order."], "values": {"plasma_frequency_eV": 3.39, "rms_fermi_velocity_1e5_m_per_s": 3.82, "resistivity_times_mean_free_path_1e-16_ohm_m2": 17.5, "lowest_plasma_frequency_eV": 2.11, "highest_plasma_frequency_eV": 3.88, "resistivity_times_mean_free_path_along_best_axis_1e-16_ohm_m2": 13.4, "resistivity_times_mean_free_path_along_worst_axis_1e-16_ohm_m2": 44.4}, "structure": {"cell": {"a": 4.083, "c": 10.992}, "sites": [["Y", "2g", 0, 0.5, 0.2518], ["Mn", "1a", 0, 0, 0], ["Pt", "1b", 0.5, 0.5, 0], ["Pt", "2g", 0, 0.5, 0.6369], ["Ga", "1c", 0.5, 0.5, 0.5], ["Ga", "1d", 0, 0, 0.5], ["Ga", "2g", 0, 0.5, 0.8607]], "relaxed_in": "r²SCAN", "starting_structure": "a calculated one from the Alexandria database"}, "ground_state": {"method": "r²SCAN", "program": "dft", "energy_above_hull_meV_per_atom": 31, "magnetic_order": "antiferromagnetic"}, "notes_on_the_results": {"notes": ["The plasma frequency is 3.88 eV in the ab plane and 2.11 along c, with a root mean square of 3.39. On their own k-mesh, these sums have 0.55 states per eV and atom at the Fermi level.", "The resistivity times λ is 13.4 × 10⁻¹⁶ Ω m² in the ab plane and 44.4 along c, with a harmonic mean of 17.5."]}, "run_times": {"this_property": ["r²SCAN single point with band energies, 14 runs (20 atoms, 270 k-points, spin-polarised): from 69 s (bands at 46 k-points) to 4.4 min (bands at 320 k-points) on 16 vCPUs (AMD EPYC), summing to 44 min.", "BoltzTraP2, band interpolation and Boltzmann transport, 5 runs (20 atoms, 26 bands): from 6 s (46 irreducible k-points) to 20 s (1,776 irreducible k-points) on 4 vCPUs, summing to 48 s.", "Together these used 12 vCPU-hours."]}}